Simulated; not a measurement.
{"material": "amorphous SiO₂/largely crystalline HfO₂ with an oxide layer of 75% P and 25% In", "family": "dipole layers between amorphous silica and largely crystalline hafnia", "design": {"dopant": "P", "codopant": "In", "share": 25}, "added_cations_1e14_per_cm2": {"In": 1.81, "P": 5.44}, "method": "Learned potentials made this structure. NEP89 quenched the two films, and PET-MAD relaxed them, and then, with every mass set to 25 u, melted the middle of the stack at 5000 K, held it at 3200 K for 4.5 ps, cooled it to 1400 K in 9 ps and then to 100 K, and relaxed it. r²SCAN at 500 eV (PAW, Γ point, dipole correction) then relaxed it for up to 12 steps, towards 0.12 eV/Å. Atoms tagged 0 stayed where the potentials put them, and those tagged 2 moved as one body. The undoped stacks' and crystalline oxides' values were calculated beforehand in the DFT code, with the same PAW files. A threshold shift is the vacuum step of a blank, which is the same stack with a layer of HfO₂, less this stack's. In trials with P alone, no chain of bonds joined the silica to the hafnia in 3 of 16 cells. The shift of such a cell is that of two separate faces with the oxide between them, and not of a bonded gate stack.", "check_against_measurements": "This method missed its check: for six elements, differences between mean shifts were 0.32 V off, where 0.25 was allowed and predicting no change gives 0.44. That supports a large change's direction, and not its size. The other quantities are unchecked. No measured shift was compared for In. No measured shift was compared for P.", "limits": "There is no silicon channel, gate metal or fixed charge, and the layer was put at the interface by hand. The potentials have no explicit long-range electrostatics. PET-MAD's energies favour large dipoles more than r²SCAN's do, so it probably exaggerates differences between layers. The slab's free faces can set its gap. The melt's height is fixed by an assumed volume for each oxide, which the added thickness mostly repeats.", "note": "This is one small glass. Its step scatters from glass to glass by 0.6 to 1.2 V, depending on the layer, so only the mean of many is a prediction. A state's shares are as the DFT code divides it among the atoms, and another division would give other shares.", "zero_of_the_shifts": "The blank only adds HfO₂ to HfO₂, which should shift nothing, yet its vacuum step lies 0.26 ± 0.05 V from that of the stack with no layer, for an unknown cause. So the zero of these shifts is unsure by about that much, and those from the blank were mostly more negative than the measured ones.", "threshold_shift_of_all_cells_V": {"mean": -0.354, "standard_error": 0.098, "cells": 124, "mean_from_the_stack_with_no_layer": -0.081}, "r2SCAN": {"vacuum_step_hafnia_less_silica_eV": -0.536, "slab_gap_eV": 3.255, "highest_filled_state_shares": {"Si": 0.0, "O": 0.95, "Hf": 0.05, "P": 0.0, "In": 0.0}, "lowest_empty_state_shares": {"Si": 0.04, "O": 0.54, "Hf": 0.03, "P": 0.01, "In": 0.37}, "threshold_shift_V": -1.606, "largest_force_left_eV_per_angstrom": 0.082, "dopants": {"In": {"effective_coordination_number": 4.09, "oxygen_bond_angstrom": 2.071, "share_of_its_oxygens_on_Si": 0.43, "share_of_its_oxygens_on_Hf": 0.43}, "P": {"effective_coordination_number": 3.95, "oxygen_bond_angstrom": 1.536, "share_of_its_oxygens_on_Si": 0.33, "share_of_its_oxygens_on_Hf": 0.62}}, "Si_O_Si_bridges": 43, "oxygens_on_one_Si": 11, "O_O_bonds": 0}, "structure_from_the_learned_potentials": {"cell_angstrom": [10.5, 10.5, 30.0], "elements": "Si Si O O O Si O Si Si O O Si O O Si O O O O O O Si O O Si Si Si Si O O O Si O O O O Si O Si O O O O O Si O O O Si O O Si O Si O O Si O O O Si O Si O O O O O Si O Si O Hf O Hf O O O O O O O O O Hf Hf Hf Hf O O O O O O O Hf Hf Hf O O O O O Hf Hf O O O O Hf O Hf O O O Hf O Hf Hf O Hf O O Hf O O O O Hf Hf Hf O Hf O O O O O Hf O Hf O O O O O P O In O In O O O O O O P O O P O O O P O O O P P", "tags": "11010011101110000100101101000010011000100000001101111100010111110011101111111111112121212122211211222122222122221212212212121221212111212111122211111111111111111111111111", "positions_angstrom": [[1.384, 4.509, 13.519], [5.676, 7.45, 9.514], [6.332, 1.3, 5.204], [3.583, 9.668, 14.406], [5.314, 8.679, 8.411], [4.929, 1.329, 6.058], [7.457, 5.082, 11.238], [8.718, 4.52, 10.366], [3.503, 9.005, 12.884], [9.841, 3.925, 6.931], [5.226, 5.697, 12.532], [6.109, 1.932, 13.741], [1.19, 1.799, 11.209], [1.359, 10.039, 5.45], [8.41, 9.022, 7.398], [3.289, 8.158, 5.631], [5.456, 6.79, 6.427], [9.448, 3.242, 11.065], [3.045, 9.826, 7.643], [9.927, 9.384, 6.969], [4.396, 6.56, 9.984], [8.284, 3.799, 7.392], [2.722, 1.316, 13.53], [0.318, 0.196, 13.048], [10.483, 0.13, 6.096], [0.493, 9.036, 12.22], [7.74, 1.018, 5.978], [6.879, 6.454, 7.122], [4.402, 2.863, 6.138], [0.426, 1.409, 6.966], [9.467, 0.916, 9.867], [3.821, 6.833, 6.41], [3.861, 0.31, 5.367], [2.988, 0.875, 16.105], [0.686, 5.39, 12.39], [8.003, 7.577, 6.793], [0.567, 2.962, 7.357], [3.082, 6.84, 7.888], [10.416, 2.184, 10.263], [7.867, 2.301, 6.965], [8.279, 9.181, 8.99], [9.19, 0.723, 5.224], [6.716, 6.516, 8.741], [3.444, 5.372, 5.783], [4.472, 10.071, 8.417], [1.948, 3.514, 6.783], [6.373, 3.475, 14.015], [4.602, 0.136, 9.97], [2.856, 9.693, 6.013], [9.835, 5.685, 10.188], [0.906, 2.983, 13.462], [3.298, 5.775, 9.075], [6.422, 7.584, 10.983], [1.2, 1.49, 12.815], [8.104, 3.951, 8.984], [0.556, 2.949, 8.975], [3.469, 4.04, 6.733], [4.89, 9.483, 12.214], [7.447, 10.14, 6.76], [7.139, 10.396, 10.9], [6.7, 6.311, 11.95], [0.27, 8.154, 13.571], [0.734, 6.144, 10.907], [0.839, 7.704, 11.109], [3.98, 4.497, 8.238], [5.157, 0.792, 7.591], [1.992, 5.533, 10.005], [5.686, 1.505, 12.222], [5.594, 0.146, 11.282], [7.414, 4.981, 6.697], [8.638, 10.071, 10.315], [2.187, 9.408, 12.116], [7.61, 7.988, 20.271], [9.322, 0.33, 21.188], [7.717, 1.478, 20.674], [7.446, 6.645, 13.335], [7.837, 8.158, 18.236], [8.765, 6.016, 15.565], [9.044, 0.14, 16.093], [10.082, 7.872, 16.894], [4.289, 7.394, 18.303], [9.169, 2.969, 21.057], [2.354, 9.571, 24.788], [5.797, 7.969, 21.113], [2.351, 2.887, 23.262], [2.44, 3.945, 19.609], [5.851, 8.136, 23.268], [8.146, 10.356, 18.06], [4.102, 6.732, 22.782], [5.717, 1.543, 20.812], [9.353, 9.567, 24.792], [7.601, 9.254, 22.975], [2.351, 1.511, 24.735], [9.599, 8.097, 21.066], [6.755, 3.745, 20.382], [4.104, 0.221, 24.359], [0.733, 6.607, 20.518], [1.875, 1.251, 17.862], [2.352, 6.761, 24.737], [0.602, 9.254, 22.972], [0.605, 6.733, 22.781], [7.405, 1.089, 14.327], [0.602, 4.004, 22.969], [5.852, 2.888, 23.262], [7.603, 0.22, 24.361], [2.35, 4.319, 24.789], [7.6, 6.734, 22.781], [7.8, 4.356, 18.209], [4.101, 1.483, 22.778], [7.602, 5.471, 24.361], [0.604, 1.482, 22.776], [9.352, 2.886, 23.262], [2.061, 8.228, 21.178], [5.853, 4.315, 24.791], [4.036, 9.739, 19.991], [4.102, 5.471, 24.363], [7.603, 1.482, 22.778], [4.5, 5.894, 17.198], [0.603, 5.47, 24.36], [9.352, 6.758, 24.735], [0.4, 9.921, 20.841], [4.102, 4.005, 22.974], [9.487, 6.029, 19.36], [9.352, 8.136, 23.266], [1.714, 0.441, 19.787], [4.105, 9.257, 22.971], [9.352, 1.506, 24.731], [2.699, 2.823, 21.153], [2.353, 8.137, 23.265], [3.853, 1.109, 20.556], [0.603, 0.221, 24.358], [0.693, 4.609, 20.382], [3.939, 7.821, 20.256], [1.146, 7.807, 18.837], [5.851, 9.565, 24.796], [1.368, 9.739, 17.195], [9.353, 4.317, 24.789], [3.43, 2.143, 18.752], [8.507, 6.373, 17.579], [0.849, 2.747, 18.812], [9.661, 3.738, 19.323], [5.853, 1.505, 24.729], [7.603, 4.005, 22.972], [5.849, 6.756, 24.737], [6.814, 6.164, 19.482], [7.312, 9.989, 19.862], [4.05, 5.963, 13.492], [6.427, 6.035, 16.692], [9.087, 7.709, 14.44], [1.211, 5.002, 15.087], [6.973, 5.212, 14.857], [3.022, 4.841, 13.231], [4.493, 5.899, 14.949], [5.184, 4.532, 18.557], [7.609, 9.129, 14.64], [8.47, 1.71, 18.754], [9.534, 9.32, 11.41], [1.224, 4.308, 16.523], [3.483, 7.357, 13.161], [2.528, 4.859, 17.265], [3.489, 0.693, 14.727], [2.763, 5.93, 20.096], [6.702, 0.025, 16.567], [4.879, 1.362, 14.677], [6.605, 4.658, 19.226], [1.377, 2.814, 16.352], [10.475, 4.747, 17.281], [10.013, 9.64, 18.762], [0.441, 8.73, 17.838], [7.696, 10.46, 15.376]]}, "structure_after_r2SCAN": {"cell_angstrom": [10.5, 10.5, 30.0], "elements": "Si Si O O O Si O Si Si O O Si O O Si O O O O O O Si O O Si Si Si Si O O O Si O O O O Si O Si O O O O O Si O O O Si O O Si O Si O O Si O O O Si O Si O O O O O Si O Si O Hf O Hf O O O O O O O O O Hf Hf Hf Hf O O O O O O O Hf Hf Hf O O O O O Hf Hf O O O O Hf O Hf O O O Hf O Hf Hf O Hf O O Hf O O O O Hf Hf Hf O Hf O O O O O Hf O Hf O O O O O P O In O In O O O O O O P O O P O O O P O O O P P", "tags": "11010011101110000100101101000010011000100000001101111100010111110011101111111111112121212122211211222122222122221212212212121221212111212111122211111111111111111111111111", "positions_angstrom": [[1.37, 4.488, 13.338], [5.671, 7.45, 9.504], [6.332, 1.3, 5.204], [3.492, 9.58, 14.277], [5.314, 8.679, 8.411], [4.929, 1.329, 6.058], [7.475, 5.091, 11.222], [8.728, 4.527, 10.349], [3.472, 8.984, 12.728], [9.841, 3.925, 6.931], [5.241, 5.679, 12.48], [6.042, 1.915, 13.637], [1.179, 1.706, 11.118], [1.359, 10.039, 5.45], [8.41, 9.022, 7.398], [3.289, 8.158, 5.631], [5.456, 6.79, 6.427], [9.469, 3.257, 11.054], [3.045, 9.826, 7.643], [9.927, 9.384, 6.969], [4.398, 6.55, 9.972], [8.284, 3.799, 7.392], [2.755, 1.289, 13.41], [0.36, 0.154, 13.023], [10.483, 0.13, 6.096], [0.514, 9.034, 12.129], [7.74, 1.018, 5.978], [6.879, 6.454, 7.122], [4.402, 2.863, 6.138], [0.426, 1.409, 6.966], [9.41, 0.95, 9.817], [3.821, 6.833, 6.41], [3.861, 0.31, 5.367], [2.94, 0.801, 15.971], [0.605, 5.399, 12.278], [8.003, 7.577, 6.793], [0.567, 2.962, 7.357], [3.082, 6.84, 7.888], [10.397, 2.175, 10.236], [7.867, 2.301, 6.965], [8.279, 9.181, 8.99], [9.19, 0.723, 5.224], [6.716, 6.516, 8.741], [3.444, 5.372, 5.783], [4.472, 10.071, 8.417], [1.948, 3.514, 6.783], [6.174, 3.461, 13.965], [4.564, 0.154, 9.943], [2.856, 9.693, 6.013], [9.815, 5.695, 10.077], [0.922, 2.958, 13.299], [3.298, 5.771, 9.066], [6.418, 7.606, 10.958], [1.224, 1.445, 12.728], [8.104, 3.951, 8.984], [0.556, 2.949, 8.975], [3.469, 4.04, 6.733], [4.889, 9.489, 12.151], [7.447, 10.14, 6.76], [7.12, 10.407, 10.867], [6.704, 6.327, 11.911], [0.37, 8.1, 13.451], [0.702, 6.161, 10.808], [0.808, 7.722, 10.966], [3.98, 4.497, 8.238], [5.157, 0.792, 7.591], [1.979, 5.521, 9.958], [5.616, 1.545, 12.111], [5.575, 0.162, 11.231], [7.414, 4.981, 6.697], [8.621, 10.095, 10.296], [2.188, 9.433, 11.925], [7.262, 8.064, 20.022], [8.897, 0.123, 20.814], [7.363, 1.44, 20.375], [7.439, 6.666, 13.285], [7.668, 8.181, 18.042], [8.77, 5.903, 15.398], [9.022, 0.279, 15.929], [9.836, 7.93, 16.587], [4.045, 7.323, 18.06], [8.954, 2.726, 20.821], [1.988, 9.315, 24.485], [5.447, 7.796, 20.797], [1.986, 2.631, 22.959], [2.086, 3.851, 19.363], [5.486, 7.88, 22.965], [7.95, 10.307, 17.793], [3.737, 6.476, 22.479], [5.38, 1.803, 20.685], [8.988, 9.311, 24.49], [7.236, 8.998, 22.672], [1.986, 1.254, 24.432], [9.245, 7.953, 20.766], [6.898, 3.694, 19.87], [3.739, -0.035, 24.057], [0.402, 6.483, 20.22], [1.637, 1.173, 17.618], [1.987, 6.505, 24.435], [0.237, 8.998, 22.669], [0.24, 6.477, 22.478], [7.426, 1.163, 14.11], [0.236, 3.748, 22.667], [5.487, 2.631, 22.96], [7.238, -0.036, 24.058], [1.984, 4.063, 24.486], [7.235, 6.478, 22.479], [7.656, 4.348, 17.673], [3.736, 1.227, 22.476], [7.237, 5.214, 24.058], [0.239, 1.226, 22.474], [8.987, 2.63, 22.959], [1.704, 8.117, 20.875], [5.488, 4.059, 24.488], [3.799, 9.688, 19.741], [3.736, 5.215, 24.06], [7.238, 1.226, 22.475], [4.368, 5.87, 16.922], [0.238, 5.214, 24.057], [8.987, 6.501, 24.432], [0.098, 9.903, 20.655], [3.737, 3.749, 22.671], [9.28, 5.888, 19.043], [8.987, 7.88, 22.963], [1.461, 0.36, 19.583], [3.74, 9.001, 22.668], [8.987, 1.25, 24.428], [2.334, 2.676, 20.877], [1.988, 7.881, 22.962], [3.577, 1.057, 20.292], [0.238, -0.035, 24.055], [0.363, 4.47, 20.157], [3.585, 7.763, 19.966], [0.888, 7.692, 18.507], [5.486, 9.309, 24.494], [1.214, 9.669, 16.926], [8.988, 4.061, 24.486], [3.16, 2.093, 18.51], [8.336, 6.399, 17.348], [0.519, 2.595, 18.536], [9.344, 3.592, 19.077], [5.488, 1.249, 24.427], [7.238, 3.749, 22.669], [5.484, 6.5, 24.434], [6.707, 6.116, 19.099], [6.851, 10.03, 19.505], [3.969, 5.954, 13.303], [6.288, 6.154, 16.38], [9.191, 7.627, 14.339], [1.207, 4.977, 14.892], [7.0, 5.125, 14.717], [2.983, 4.818, 12.947], [4.213, 5.929, 14.789], [5.104, 4.439, 18.19], [7.907, 9.245, 14.209], [8.199, 1.671, 18.476], [9.545, 9.358, 11.366], [1.179, 4.248, 16.312], [3.435, 7.332, 12.877], [2.489, 4.749, 17.052], [3.47, 0.607, 14.61], [2.428, 5.824, 19.813], [6.692, -0.181, 16.16], [4.891, 1.199, 14.57], [6.531, 4.621, 18.763], [1.304, 2.751, 16.112], [10.467, 4.701, 17.082], [9.833, 9.626, 18.488], [0.248, 8.707, 17.573], [7.792, 10.477, 15.073]]}, "run_times": ["melt and quench of 2 cells with the learned potential PET-MAD, 64 runs (170 atoms): 2,141 to 4,055 s each on 4 vCPUs (AMD EPYC, Intel Xeon).", "r²SCAN relaxation, 128 runs (170 atoms): 120 to 1,456 s each on 16 vCPUs (AMD EPYC, Intel Xeon).", "HSE06 single point, 4 runs (170 atoms): 403 to 1,291 s each on 16 vCPUs (AMD EPYC, Intel Xeon)."]}